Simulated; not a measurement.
{"formula": "Tl2VCl5F", "space_group": "I4mm", "property": "Bader charges", "method": {"name": "r²SCAN+U+rVV10 (U = 1 eV on V), with Bader's analysis of the density", "program": "our DFT code", "known_error": "In our tests on over 100 crystals, our DFT code's and VASP's mean charges of an element differed by 0.01 e in the median, and by about 0.3 e at most, in perchlorates, where our DFT code's match a calculation with all the electrons."}, "notes": ["Sites are numbered by element in the order of the structure's list, and are given only where an element's atoms differ by 0.05 e or more.", "A Bader charge is not an oxidation state: in a salt it's usually smaller, and in an alloy it also counts how the atoms share the space.", "Our own script averages the atoms' charges, and gives any maximum of the density on a bond between two like atoms of a non-metal or metalloid to those atoms.", "The values leave out spin–orbit coupling.", "The remaining notes are on the crystal's structure and ground state.", "In our tests on five chlorides and bromides, the gap in r²SCAN with a U was up to 1.5 eV too narrow. We have tested no fluoride, whose gap may be several eV too narrow.", "r²SCAN+U+rVV10 can choose the wrong magnetic order, or give one to a crystal that really has none.", "A U can give moments to a compound with one d electron that really has none, as it does the metal SrVO₃, and VO₂, whose ions really pair."], "caution": "The crystal's structure or ground state is in some doubt; see the notes after the results.", "structure": {"cell": {"a": 6.993, "c": 8.933}, "sites": [["Tl", "4b", 0, 0.5, 0], ["V", "2a", 0, 0, 0.2469], ["Cl", "2a", 0, 0, 0.5001], ["Cl", "8c", 0.2373, 0.2373, 0.2491], ["F", "2a", 0, 0, 0.0491]], "relaxed_in": "r²SCAN+U+rVV10 (U = 1 eV on V)", "starting_structure": "a calculated one from the Alexandria database"}, "values": {"mean_charges_e": {"Tl": 0.8, "V": 2.04, "Cl": -0.6, "F": -0.62}, "charges_of_unlike_sites_e": {"Cl1": -0.56, "Cl2": -0.62}, "mean_basin_volumes_Å3": {"Tl": 29.1, "V": 7.9, "Cl": 27.0, "F": 16.4}}, "ground_state": {"method": "r²SCAN+U+rVV10", "program": "our DFT code", "energy_above_hull_meV_per_atom": 18, "magnetic_order": "antiferromagnetic", "kind_of_order_is_decided_in_this_method": false}, "notes_on_the_results": {"notes": ["The remaining notes are on the crystal's structure and ground state.", "The magnetic order is undecided, since the lowest states are too close to rank with confidence.", "The gap depends on the order: in r²SCAN+U+rVV10 and on the same k-points, another state, with a net moment of 1.0 μB per formula unit, has a gap that is 0.24 eV narrower."]}, "run_times": {"this_property": ["Our DFT code, r²SCAN+U+rVV10 single point with Bader charges (18 atoms, 96 k-points, spin-polarised): 65 s on 16 vCPUs (Intel Xeon)."]}}